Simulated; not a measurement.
{"formula": "K3Mo2Br9", "space_group": "P6_3/m", "property": "orbital make-up of the electronic states", "method": {"name": "r²SCAN+U+rVV10 (U = 2.7 eV on Mo), with Löwdin's projections of the states", "program": "our DFT code", "known_error": "In our tests on eleven compounds of Cr to Ni, VASP's U, which acts on other orbitals than our DFT code's, gave the d states 1 to 9 points more of the valence edge, in one made the lowest empty state another band's, and moved the d states' centre up by up to 0.4 eV and the anion's p down by up to 0.6 in the five where those were compared, while another choice of orbitals often changes a share by 10 to 60% of itself."}, "notes": ["Our DFT code projects the states on free atoms' orbitals, made orthogonal by Löwdin's method, and our own script averages over energy, so counts and shares are approximate.", "A shell's centre is the mean energy of the middle 80% of its filled states, over all its element's atoms, and its marks are the means around their 10% and 90% points. Its count includes its share of the bonds, so a formally empty shell has one too.", "Energies are from the valence-band top, and states are counted down to −17 eV. A shell may have gaps between its marks, so its centre is a mean and needn't be a level. Weight in a distant band can pull a mark far out, and the centre too.", "The U lowers the filled states of the shell that it acts on and raises the empty ones, so these figures depend on its size.", "The shares of the highest filled and the lowest empty state are means over any states that are degenerate with them. Those within 0.3 eV can differ, since a flatter band nearby can outweigh that state.", "The rest of the states lies in shells that aren't named, such as most elements' outer s, or in no orbital, as between the atoms. Most metals' empty p shells aren't projected on, so their neighbours' counts and shares take in part of that weight.", "These states are calculated without spin–orbit coupling, which would split Br 4p.", "The remaining notes are on the crystal's structure and ground state.", "r²SCAN+U+rVV10 can choose the wrong magnetic order, or give one to a crystal that really has none."], "caution": "The crystal's structure or ground state is in some doubt; see the notes after the results.", "values": {"filled_shells": {"K 3p": {"electrons_per_atom": 6.0, "centre_eV": -12.46, "lower_mark_eV": -12.7, "upper_mark_eV": -12.3}, "Mo 4d": {"electrons_per_atom": 4.7, "centre_eV": -2.55, "lower_mark_eV": null, "upper_mark_eV": -0.3}, "Br 4p": {"electrons_per_atom": 5.5, "centre_eV": -1.82, "lower_mark_eV": -3.5, "upper_mark_eV": -0.5}}, "shares_within_0.3_eV_of_the_valence_band_top_percent": {"Br 4p": 68, "Mo 4d": 30, "the rest": 2}, "shares_within_0.3_eV_of_the_conduction_band_bottom_percent": {"Mo 4d": 59, "Br 4p": 32, "the rest": 8}, "shares_of_the_highest_filled_state_percent": {"Br 4p": 68, "Mo 4d": 30, "the rest": 1}, "shares_of_the_lowest_empty_state_percent": {"Mo 4d": 61, "Br 4p": 29, "the rest": 10}}, "structure": {"cell": {"a": 7.373, "c": 18.609}, "sites": [["K", "2a", 0, 0, 0.25], ["K", "4f", "1/3", "2/3", 0.0567], ["Mo", "4f", "1/3", "2/3", 0.6623], ["Br", "6h", -0.0044, 0.4497, 0.25], ["Br", "12i", 0.1146, 0.3366, 0.5868]], "relaxed_in": "r²SCAN+U+rVV10 (U = 2.7 eV on Mo)", "starting_structure": "a measured one from the Crystallography Open Database"}, "ground_state": {"method": "r²SCAN+U+rVV10", "program": "our DFT code", "energy_above_hull_meV_per_atom": 0, "magnetic_order": "antiferromagnetic"}, "notes_on_the_results": {"notes": ["Part of Mo 4d lies far down, among the s bands, which pull its lower mark down to −5.3 eV, so that isn't given as a value.", "The highest energy at which K 3p holds most of the states is −12.33 eV, and the next band begins 7.65 eV above that.", "The remaining notes are on the crystal's structure and ground state.", "The gap in r²SCAN+U+rVV10 may be too narrow, but a U on Mo or W can also open a gap in a crystal that is really a metal.", "A U works against bonds between atoms of Mo or W, and favours moments in their place: in our tests with r²SCAN, it removed the pairs of MoO₂'s measured structure, and took the real La₂Mo₂O₇ from 9 to 67 meV per atom above the hull. Here such atoms have moments and lie near enough to bond, so those moments, the structure and any gap may be false, and the crystal may seem more stable than it is."]}, "run_times": {"this_property": ["Our DFT code, r²SCAN+U+rVV10 single point with density of states (56 atoms, 36 k-points, 120-point k-mesh for the density of states, spin-polarised): 10 min on 16 vCPUs (AMD EPYC)."]}}